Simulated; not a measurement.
{"formula": "Mn2(PO4)(P2O7)", "space_group": "P-1", "property": "refractive index and optical absorption", "method": {"name": "r²SCAN+U by independent particles, moved to HSE06's gap, without excitons, local fields, phonons or spin–orbit coupling", "program": "dft", "known_error": "We have no test on magnets, and in our tests on 54 other crystals with direct gaps over 1.2 eV, it missed the refractive index measured below the gap by 3% on average."}, "notes": ["The onsets share the error of HSE06's gap. In our tests on 44 magnetic insulators of 3d metals, HSE06 missed the measured gap, mostly an edge of absorption, by 0.7 eV on average, and was usually too wide.", "Coordinates of k are in the reciprocal axes of the conventional cell.", "The remaining notes are on the crystal's structure and ground state.", "In our tests on oxides, the gap in r²SCAN with a U missed measured ones by 0.5 eV on average, and was about as often too wide as too narrow.", "r²SCAN+U can choose the wrong magnetic order, or give one to a crystal that really has none.", "With a U, an order of the d orbitals can distort a crystal far more than it really does."], "caution": "Some of these results are doubtful; see the notes after them.", "structure": {"cell": {"a": 7.084, "b": 7.151, "c": 8.616, "alpha": 72.28, "beta": 71.58, "gamma": 71.38}, "sites": [["Mn", "2i", 0.1134, 0.1412, 0.0357], ["Mn", "2i", 0.3671, 0.3787, 0.4613], ["P", "2i", 0.0447, 0.4657, 0.2436], ["P", "2i", 0.3196, 0.9407, 0.7129], ["P", "2i", 0.4622, 0.8392, 0.2101], ["O", "2i", 0.0374, 0.6337, 0.0823], ["O", "2i", 0.0543, 0.2589, 0.2103], ["O", "2i", 0.1384, 0.5045, 0.6102], ["O", "2i", 0.1378, 0.9696, 0.8734], ["O", "2i", 0.2444, 0.4529, 0.2817], ["O", "2i", 0.262, 0.8957, 0.1593], ["O", "2i", 0.2778, 0.1071, 0.5652], ["O", "2i", 0.3507, 0.2302, 0.9287], ["O", "2i", 0.3803, 0.7275, 0.6903], ["O", "2i", 0.4618, 0.68, 0.3745], ["O", "2i", 0.492, 0.0383, 0.2332]], "relaxed_in": "r²SCAN+U (U = 1.7 eV on Mn)", "starting_structure": "a calculated one from the Materials Project"}, "values": {"refractive_index_at_long_wavelengths": 1.98, "electronic_permittivity": 3.91, "refractive_index_at_589_nm": 2.24, "refractive_index_at_589_nm_by_polarisation": {"at 43° from a": 1.84, "at 45° from b": 2.25, "at 21° from c": 2.58}, "birefringence_at_long_wavelengths": 0.22, "birefringence_at_589_nm": 0.738, "abbe_number": null, "onset_of_direct_absorption_at_1_per_μm_eV": 1.9, "onset_above_band_gap_eV": 0.09, "onset_of_direct_absorption_at_10_per_μm_eV": 2.51, "direct_absorption_at_589_nm_per_μm": 6.8, "efficiency_of_an_ideal_solar_cell_0.5_μm_thick_by_direct_absorption_percent": 23.3}, "ground_state": {"method": "r²SCAN+U", "program": "dft", "energy_above_hull_meV_per_atom": 40, "magnetic_order": "ferromagnetic"}, "notes_on_the_results": {"notes": ["Every transition is moved up by 1.19 eV, which makes the least direct gap 1.90 eV, as in HSE06. The band gap in HSE06 is 1.82 eV, and without phonons nothing is absorbed between the two.", "The transition across r²SCAN+U's least direct gap, at the zone-boundary point k = (0.5, 0.5, 0), is forbidden or nearly so: its Kane energy 2|p|²/m is under 0.01 eV. The first transition at that point whose mean Kane energy is 1 eV or more lies 2.99 eV higher.", "The polarisations' onsets lie close together: their spread, from where one reaches 1 per μm to where all do, is 0.05 eV.", "Up to 9 eV, the mean ε₂, smoothed by 0.1 eV, has peaks of 1.8 at 3.0 eV, 2.6 at 5.1 eV and 2.2 at 6.8 eV.", "Light of 589 nm lies above the direct gap, so the index there is the real part of a complex one, which we haven't tested and which can change fast with the wavelength. The mean index doesn't rise from 656 nm to 486, where it is 2.32 and 2.21, so it has no Abbe number.", "Sunlight (AM1.5G) offers 19.2 mA/cm² above the band gap of 1.82 eV, of which a film 500 nm thick on a mirror, with no reflection at its front, absorbs 16.7 by direct transitions. With only the radiative loss of a perfect absorber with that gap, a film's efficiency would be 23.3%. That is as uncertain as the absorption near the edge.", "The shift exceeds the gap that it corrects, so the strength of the absorption near the edge is uncertain. Where that absorption is strong, the index is uncertain too, even at long wavelengths. In a magnet one shift for all transitions is crude, and those within an ion's own shell, which colour many such crystals, are missing.", "The remaining notes are on the crystal's structure and ground state.", "The crystal's relaxation began in space group C2/c with 32 atoms in the primitive cell, and didn't keep that symmetry.", "The gap depends on the magnetic order: on the k-points of the final runs in r²SCAN+U, an order with opposed spins at +5.8 meV per Mn has a gap about 0.5 eV wider than the given order's."]}, "run_times": {"this_property": ["HSE06 single point with band energies (32 atoms, 3×3×3 k-mesh, bands at 9 k-points, spin-polarised): 1.9 min on 16 vCPUs (AMD EPYC).", "r²SCAN+U single point with independent-particle optics, 2 runs (32 atoms, 120 k-points, spin-polarised): 2.0 min (1 k-point for the optics, 60 empty bands) and 55 min (107 empty bands, k·p interpolation between the k-points) on 16 vCPUs (AMD EPYC).", "Together these used 16 vCPU-hours."]}}